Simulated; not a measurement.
{"series": "A radical breaks one of a surface atom's bonds (the etchant: H; the atom's end groups: F; the atom's bonds to the solid: 3; the atom that the radical attacks: the reacting one; the kind of bond: one to the solid)", "what_changes": "the surface and its site, and where an atom has unlike bonds the one that breaks", "about": "These values are gathered from the members' own records, and the series may have further members that aren't given here. A pair of members is compared in the methods that have both. The methods disagree on it if two put it in opposite orders, each by more than any stated margin, and it's otherwise too close to tell if one is within that margin. Signs are counted likewise. A percentage is null where the mean size is within the margin. Agreement between methods doesn't show that they're right.", "quantities": [{"quantity": "the barrier from the lowest earlier minimum on the surface to the saddle, in eV", "methods_and_checks": [{"for": ["4H-SiC(000-1), with one F on each top C atom; site 1; (*Si)₃CF; bond to *Si (a back bond)", "Ge(100)-(2×1), with one F on each dimer atom; site 1; (*Ge)₂(*GeF)GeF; bond to *Ge (a back bond)", "Si(110), with one F on each top Si atom; site 1; (*Si)(*SiF)₂SiF; bond to *SiF (a chain bond)", "Si₀.₅Ge₀.₅(100)-(2×1), with one F on each dimer atom; site 5; (*Ge)(*Si)(*SiF)GeF; bond to *SiF (a dimer bond)", "amorphous SiO₂ with 4.1 OH per nm²; site 1; (*O)₃SiF; bond to *O (a back bond)", "amorphous Si₃N₄ with 4.3 F and 4.3 NH per nm²; site 1; (*N)₃SiF; bond to *N (a back bond)"], "about": "Plane-wave PAW DFT on slabs in VASP 6.6.1, with no zero-point terms. A learned potential proposed the structures, r²SCAN+rVV10 converged them, and any other method is a single point on those. For five abstractions of H from silanes and germane by H or Br atoms in the gas, whose measured activation energies are 0.03 to 0.22 eV, r²SCAN+rVV10 and HSE06-D3(BJ) gave no barrier, and CCSD(T) on r²SCAN+rVV10's paths was 67% too low, so all missed our mark. The highest step of one atom's removal didn't predict the measured activation energies of eight whole etches of Si and SiO₂, and missed our mark. Three of those, all by halogens or their atoms, had a stage for which no path to a stable product was found, and the other five were off by 0.8 eV on average (about 80%). These checks, and any counts of repeated searches, are from calculations in our DFT code, another code. The quickest 26 of 28 steps that were searched afresh in both codes had the same sort of outcome, though in one a search found only a part of the path. Their r²SCAN+rVV10 barriers and other energies differed by a mean 0.018 eV (under 2%), and by at most 0.05 eV but for two reaction energies (0.13 and 0.28 eV), whose searches probably found different products. The other 2 weren't compared. RPBE has no dispersion term, so can put a state that dispersion binds, as it does a large adsorbed molecule, far too high. The methods' agreement is therefore also counted without it."}, {"for": ["4H-SiC(0001), with one F on each top Si atom; site 1; (*C)₃SiF; bond to *C (a back bond)", "Ge(100)-(2×1), with one F on each dimer atom; site 1; (*Ge)₂(*GeF)GeF; bond to *GeF (a dimer bond)", "Ge(111), with one F on each top Ge atom; site 1; (*Ge)₃GeF; bond to *Ge (a back bond)", "Si(110), with one F on each top Si atom; site 1; (*Si)(*SiF)₂SiF; bond to *Si (a back bond)", "Si₀.₅Ge₀.₅(100)-(2×1), with one F on each dimer atom; site 2; (*Ge)(*GeF)(*Si)SiF; bond to *Ge (a back bond)", "Si₀.₅Ge₀.₅(100)-(2×1), with one F on each dimer atom; site 2; (*Ge)(*GeF)(*Si)SiF; bond to *Si (a back bond)", "Si₀.₅Ge₀.₅(100)-(2×1), with one F on each dimer atom; site 4; (*Ge)₂(*GeF)SiF; bond to *Ge (a back bond)", "Si₀.₅Ge₀.₅(100)-(2×1), with one F on each dimer atom; site 5; (*Ge)(*Si)(*SiF)GeF; bond to *Ge (a back bond)", "Si₀.₅Ge₀.₅(100)-(2×1), with one F on each dimer atom; site 5; (*Ge)(*Si)(*SiF)GeF; bond to *Si (a back bond)", "Si₀.₅Ge₀.₅(100)-(2×1), with one F on each dimer atom; site 6; (*GeF)(*Si)₂SiF; bond to *GeF (a dimer bond)", "α-cristobalite SiO₂(101) with 4.9 F per nm²; site 1; (*O)₃SiF; bond to *O (a back bond)"], "about": "Plane-wave PAW DFT on slabs in VASP 6.6.1, with no zero-point terms. A learned potential proposed the structures, r²SCAN+rVV10 converged them, and any other method is a single point on those. For five abstractions of H from silanes and germane by H or Br atoms in the gas, whose measured activation energies are 0.03 to 0.22 eV, r²SCAN+rVV10 and HSE06-D3(BJ) gave no barrier, and CCSD(T) on r²SCAN+rVV10's paths was 67% too low, so all missed our mark. The highest step of one atom's removal didn't predict the measured activation energies of eight whole etches of Si and SiO₂, and missed our mark. Three of those, all by halogens or their atoms, had a stage for which no path to a stable product was found, and the other five were off by 0.8 eV on average (about 80%). These checks, and any counts of repeated searches, are from calculations in our DFT code, another code. The quickest 26 of 28 steps that were searched afresh in both codes had the same sort of outcome, though in one a search found only a part of the path. Their r²SCAN+rVV10 barriers and other energies differed by a mean 0.018 eV (under 2%), and by at most 0.05 eV but for two reaction energies (0.13 and 0.28 eV), whose searches probably found different products. The other 2 weren't compared. RPBE has no dispersion term, so can put a state that dispersion binds, as it does a large adsorbed molecule, far too high. The methods' agreement is therefore also counted without it. A value “on a cluster” is a hybrid's on the slab, corrected to the named method on a cluster that is cut from it, and so isn't independent of that hybrid's."}], "members": [{"member": "4H-SiC(000-1), with one F on each top C atom; site 1; (*Si)₃CF; bond to *Si (a back bond)", "note": "No path was found."}, {"member": "4H-SiC(0001), with one F on each top Si atom; site 1; (*C)₃SiF; bond to *C (a back bond)", "note": "Its own record lists a doubt.", "r²SCAN+rVV10": 0.94, "HSE06-D3(BJ)": 1.14, "rev-vdW-DF2": 0.84, "RPBE": 1.15, "ωB97M-V on a cluster": 1.21}, {"member": "Ge(100)-(2×1), with one F on each dimer atom; site 1; (*Ge)₂(*GeF)GeF; bond to *Ge (a back bond)", "note": "A path with no barrier was found. Its path was found by leading the etchant in along one line, and a free one may react elsewhere first."}, {"member": "Ge(100)-(2×1), with one F on each dimer atom; site 1; (*Ge)₂(*GeF)GeF; bond to *GeF (a dimer bond)", "note": "A path with no barrier was found. Its path was found by leading the etchant in along one line, and a free one may react elsewhere first."}, {"member": "Ge(111), with one F on each top Ge atom; site 1; (*Ge)₃GeF; bond to *Ge (a back bond)", "note": "A path with no barrier was found. A search for the etchant's first reaction there has a record of its own. Its path was found by leading the etchant in along one line, and a free one may react elsewhere first."}, {"member": "Si(110), with one F on each top Si atom; site 1; (*Si)(*SiF)₂SiF; bond to *Si (a back bond)", "note": "A path with no barrier was found."}, {"member": "Si(110), with one F on each top Si atom; site 1; (*Si)(*SiF)₂SiF; bond to *SiF (a chain bond)", "note": "No path was found. A search for the etchant's first reaction there has a record of its own."}, {"member": "Si₀.₅Ge₀.₅(100)-(2×1), with one F on each dimer atom; site 2; (*Ge)(*GeF)(*Si)SiF; bond to *Ge (a back bond)", "note": "A path with no barrier was found. A search for the etchant's first reaction there has a record of its own. Its path was found by leading the etchant in along one line, and a free one may react elsewhere first."}, {"member": "Si₀.₅Ge₀.₅(100)-(2×1), with one F on each dimer atom; site 2; (*Ge)(*GeF)(*Si)SiF; bond to *Si (a back bond)", "note": "A path with no barrier was found. A search for the etchant's first reaction there has a record of its own. Its path was found by leading the etchant in along one line, and a free one may react elsewhere first."}, {"member": "Si₀.₅Ge₀.₅(100)-(2×1), with one F on each dimer atom; site 4; (*Ge)₂(*GeF)SiF; bond to *Ge (a back bond)", "note": "A path with no barrier was found."}, {"member": "Si₀.₅Ge₀.₅(100)-(2×1), with one F on each dimer atom; site 5; (*Ge)(*Si)(*SiF)GeF; bond to *Ge (a back bond)", "note": "A path with no barrier was found. A search for the etchant's first reaction there has a record of its own. Its path was found by leading the etchant in along one line, and a free one may react elsewhere first."}, {"member": "Si₀.₅Ge₀.₅(100)-(2×1), with one F on each dimer atom; site 5; (*Ge)(*Si)(*SiF)GeF; bond to *Si (a back bond)", "note": "A path with no barrier was found. A search for the etchant's first reaction there has a record of its own. Its path was found by leading the etchant in along one line, and a free one may react elsewhere first."}, {"member": "Si₀.₅Ge₀.₅(100)-(2×1), with one F on each dimer atom; site 5; (*Ge)(*Si)(*SiF)GeF; bond to *SiF (a dimer bond)", "note": "No path was found."}, {"member": "Si₀.₅Ge₀.₅(100)-(2×1), with one F on each dimer atom; site 6; (*GeF)(*Si)₂SiF; bond to *GeF (a dimer bond)", "note": "A path with no barrier was found. Its path was found by leading the etchant in along one line, and a free one may react elsewhere first."}, {"member": "amorphous SiO₂ with 4.1 OH per nm²; site 1; (*O)₃SiF; bond to *O (a back bond)", "note": "No path was found. It counts from a form of the surface 0.25 eV below the prepared one."}, {"member": "amorphous Si₃N₄ with 4.3 F and 4.3 NH per nm²; site 1; (*N)₃SiF; bond to *N (a back bond)", "note": "Its own record lists a doubt.", "r²SCAN+rVV10": 0.47, "HSE06-D3(BJ)": 0.48, "rev-vdW-DF2": 0.42, "RPBE": 0.36}, {"member": "α-cristobalite SiO₂(101) with 4.9 F per nm²; site 1; (*O)₃SiF; bond to *O (a back bond)", "note": "Its own record lists a doubt. Its saddle is very loose, or another motion's.", "r²SCAN+rVV10": 1.86, "CCSD(T) on a cluster": 2.05, "HSE06-D3(BJ)": 1.93, "rev-vdW-DF2": 1.7, "RPBE": 1.56, "ωB97M-V on a cluster": 1.91}], "agreement": {"margin": 0.03, "all methods but RPBE and ωB97M-V on a cluster and CCSD(T) on a cluster": {"on_each_member's_sign": {"agree": 3, "disagree": 0}, "on_each_pair's_order": {"agree": 3, "disagree": 0}}, "all methods": {"on_each_member's_sign": {"agree": 3, "disagree": 0}, "on_each_pair's_order": {"agree": 3, "disagree": 0}}, "HSE06-D3(BJ) against r²SCAN+rVV10": {"on_each_member's_sign": {"agree": 3, "disagree": 0}, "on_each_pair's_order": {"agree": 3, "disagree": 0}, "mean_difference": 0.0933, "mean_absolute_difference_as_percent_of_the_mean_size": 8.6, "mean_absolute_difference_in_changes_between_members_as_percent_of_their_mean_size": 13.7}, "rev-vdW-DF2 against r²SCAN+rVV10": {"on_each_member's_sign": {"agree": 3, "disagree": 0}, "on_each_pair's_order": {"agree": 3, "disagree": 0}, "mean_difference": -0.103, "mean_absolute_difference_as_percent_of_the_mean_size": 9.5, "mean_absolute_difference_in_changes_between_members_as_percent_of_their_mean_size": 7.9}, "RPBE against r²SCAN+rVV10": {"on_each_member's_sign": {"agree": 3, "disagree": 0}, "on_each_pair's_order": {"agree": 3, "disagree": 0}, "mean_difference": -0.0667, "mean_absolute_difference_as_percent_of_the_mean_size": 19.0, "mean_absolute_difference_in_changes_between_members_as_percent_of_their_mean_size": 36.7}, "ωB97M-V on a cluster against r²SCAN+rVV10": {"on_each_member's_sign": {"agree": 2, "disagree": 0}, "on_each_pair's_order": {"agree": 1, "disagree": 0}, "mean_difference": 0.16, "mean_absolute_difference_as_percent_of_the_mean_size": 11.4, "mean_absolute_difference_in_changes_between_members_as_percent_of_their_mean_size": 23.9}}}, {"quantity": "the largest rise on the whole way from the reactants to the products, any desorption included, in eV", "methods_and_checks": [{"for": ["4H-SiC(000-1), with one F on each top C atom; site 1; (*Si)₃CF; bond to *Si (a back bond)", "Ge(100)-(2×1), with one F on each dimer atom; site 1; (*Ge)₂(*GeF)GeF; bond to *Ge (a back bond)", "Si(110), with one F on each top Si atom; site 1; (*Si)(*SiF)₂SiF; bond to *SiF (a chain bond)", "Si₀.₅Ge₀.₅(100)-(2×1), with one F on each dimer atom; site 5; (*Ge)(*Si)(*SiF)GeF; bond to *SiF (a dimer bond)", "amorphous SiO₂ with 4.1 OH per nm²; site 1; (*O)₃SiF; bond to *O (a back bond)", "amorphous Si₃N₄ with 4.3 F and 4.3 NH per nm²; site 1; (*N)₃SiF; bond to *N (a back bond)"], "about": "Plane-wave PAW DFT on slabs in VASP 6.6.1, with no zero-point terms. A learned potential proposed the structures, r²SCAN+rVV10 converged them, and any other method is a single point on those. For five abstractions of H from silanes and germane by H or Br atoms in the gas, whose measured activation energies are 0.03 to 0.22 eV, r²SCAN+rVV10 and HSE06-D3(BJ) gave no barrier, and CCSD(T) on r²SCAN+rVV10's paths was 67% too low, so all missed our mark. The highest step of one atom's removal didn't predict the measured activation energies of eight whole etches of Si and SiO₂, and missed our mark. Three of those, all by halogens or their atoms, had a stage for which no path to a stable product was found, and the other five were off by 0.8 eV on average (about 80%). These checks, and any counts of repeated searches, are from calculations in our DFT code, another code. The quickest 26 of 28 steps that were searched afresh in both codes had the same sort of outcome, though in one a search found only a part of the path. Their r²SCAN+rVV10 barriers and other energies differed by a mean 0.018 eV (under 2%), and by at most 0.05 eV but for two reaction energies (0.13 and 0.28 eV), whose searches probably found different products. The other 2 weren't compared. RPBE has no dispersion term, so can put a state that dispersion binds, as it does a large adsorbed molecule, far too high. The methods' agreement is therefore also counted without it."}, {"for": ["4H-SiC(0001), with one F on each top Si atom; site 1; (*C)₃SiF; bond to *C (a back bond)", "Ge(100)-(2×1), with one F on each dimer atom; site 1; (*Ge)₂(*GeF)GeF; bond to *GeF (a dimer bond)", "Ge(111), with one F on each top Ge atom; site 1; (*Ge)₃GeF; bond to *Ge (a back bond)", "Si(110), with one F on each top Si atom; site 1; (*Si)(*SiF)₂SiF; bond to *Si (a back bond)", "Si₀.₅Ge₀.₅(100)-(2×1), with one F on each dimer atom; site 2; (*Ge)(*GeF)(*Si)SiF; bond to *Ge (a back bond)", "Si₀.₅Ge₀.₅(100)-(2×1), with one F on each dimer atom; site 2; (*Ge)(*GeF)(*Si)SiF; bond to *Si (a back bond)", "Si₀.₅Ge₀.₅(100)-(2×1), with one F on each dimer atom; site 4; (*Ge)₂(*GeF)SiF; bond to *Ge (a back bond)", "Si₀.₅Ge₀.₅(100)-(2×1), with one F on each dimer atom; site 5; (*Ge)(*Si)(*SiF)GeF; bond to *Ge (a back bond)", "Si₀.₅Ge₀.₅(100)-(2×1), with one F on each dimer atom; site 5; (*Ge)(*Si)(*SiF)GeF; bond to *Si (a back bond)", "Si₀.₅Ge₀.₅(100)-(2×1), with one F on each dimer atom; site 6; (*GeF)(*Si)₂SiF; bond to *GeF (a dimer bond)", "α-cristobalite SiO₂(101) with 4.9 F per nm²; site 1; (*O)₃SiF; bond to *O (a back bond)"], "about": "Plane-wave PAW DFT on slabs in VASP 6.6.1, with no zero-point terms. A learned potential proposed the structures, r²SCAN+rVV10 converged them, and any other method is a single point on those. For five abstractions of H from silanes and germane by H or Br atoms in the gas, whose measured activation energies are 0.03 to 0.22 eV, r²SCAN+rVV10 and HSE06-D3(BJ) gave no barrier, and CCSD(T) on r²SCAN+rVV10's paths was 67% too low, so all missed our mark. The highest step of one atom's removal didn't predict the measured activation energies of eight whole etches of Si and SiO₂, and missed our mark. Three of those, all by halogens or their atoms, had a stage for which no path to a stable product was found, and the other five were off by 0.8 eV on average (about 80%). These checks, and any counts of repeated searches, are from calculations in our DFT code, another code. The quickest 26 of 28 steps that were searched afresh in both codes had the same sort of outcome, though in one a search found only a part of the path. Their r²SCAN+rVV10 barriers and other energies differed by a mean 0.018 eV (under 2%), and by at most 0.05 eV but for two reaction energies (0.13 and 0.28 eV), whose searches probably found different products. The other 2 weren't compared. RPBE has no dispersion term, so can put a state that dispersion binds, as it does a large adsorbed molecule, far too high. The methods' agreement is therefore also counted without it. A value “on a cluster” is a hybrid's on the slab, corrected to the named method on a cluster that is cut from it, and so isn't independent of that hybrid's."}], "members": [{"member": "4H-SiC(000-1), with one F on each top C atom; site 1; (*Si)₃CF; bond to *Si (a back bond)", "note": "No path was found."}, {"member": "4H-SiC(0001), with one F on each top Si atom; site 1; (*C)₃SiF; bond to *C (a back bond)", "note": "Its own record lists a doubt.", "r²SCAN+rVV10": 0.94, "HSE06-D3(BJ)": 1.14, "rev-vdW-DF2": 0.84, "RPBE": 1.18, "ωB97M-V on a cluster": 1.21}, {"member": "Ge(100)-(2×1), with one F on each dimer atom; site 1; (*Ge)₂(*GeF)GeF; bond to *Ge (a back bond)", "note": "No saddle was found. Its own record lists a doubt. Its path was found by leading the etchant in along one line, and a free one may react elsewhere first.", "r²SCAN+rVV10": 0.0}, {"member": "Ge(100)-(2×1), with one F on each dimer atom; site 1; (*Ge)₂(*GeF)GeF; bond to *GeF (a dimer bond)", "note": "No saddle was found. Its own record lists a doubt. Its path was found by leading the etchant in along one line, and a free one may react elsewhere first.", "r²SCAN+rVV10": 0.0}, {"member": "Ge(111), with one F on each top Ge atom; site 1; (*Ge)₃GeF; bond to *Ge (a back bond)", "note": "No saddle was found. Its own record lists a doubt. A search for the etchant's first reaction there has a record of its own. Its path was found by leading the etchant in along one line, and a free one may react elsewhere first.", "r²SCAN+rVV10": 0.0}, {"member": "Si(110), with one F on each top Si atom; site 1; (*Si)(*SiF)₂SiF; bond to *Si (a back bond)", "note": "No saddle was found. Its own record lists a doubt.", "r²SCAN+rVV10": 0.0}, {"member": "Si(110), with one F on each top Si atom; site 1; (*Si)(*SiF)₂SiF; bond to *SiF (a chain bond)", "note": "No path was found. A search for the etchant's first reaction there has a record of its own."}, {"member": "Si₀.₅Ge₀.₅(100)-(2×1), with one F on each dimer atom; site 2; (*Ge)(*GeF)(*Si)SiF; bond to *Ge (a back bond)", "note": "No saddle was found. Its own record lists a doubt. A search for the etchant's first reaction there has a record of its own. Its path was found by leading the etchant in along one line, and a free one may react elsewhere first.", "r²SCAN+rVV10": 0.0}, {"member": "Si₀.₅Ge₀.₅(100)-(2×1), with one F on each dimer atom; site 2; (*Ge)(*GeF)(*Si)SiF; bond to *Si (a back bond)", "note": "No saddle was found. Its own record lists a doubt. A search for the etchant's first reaction there has a record of its own. Its path was found by leading the etchant in along one line, and a free one may react elsewhere first.", "r²SCAN+rVV10": 0.0}, {"member": "Si₀.₅Ge₀.₅(100)-(2×1), with one F on each dimer atom; site 4; (*Ge)₂(*GeF)SiF; bond to *Ge (a back bond)", "note": "No saddle was found. Its own record lists a doubt.", "r²SCAN+rVV10": 0.0}, {"member": "Si₀.₅Ge₀.₅(100)-(2×1), with one F on each dimer atom; site 5; (*Ge)(*Si)(*SiF)GeF; bond to *Ge (a back bond)", "note": "No saddle was found. Its own record lists a doubt. A search for the etchant's first reaction there has a record of its own. Its path was found by leading the etchant in along one line, and a free one may react elsewhere first.", "r²SCAN+rVV10": 0.0}, {"member": "Si₀.₅Ge₀.₅(100)-(2×1), with one F on each dimer atom; site 5; (*Ge)(*Si)(*SiF)GeF; bond to *Si (a back bond)", "note": "No saddle was found. Its own record lists a doubt. A search for the etchant's first reaction there has a record of its own. Its path was found by leading the etchant in along one line, and a free one may react elsewhere first.", "r²SCAN+rVV10": 0.0}, {"member": "Si₀.₅Ge₀.₅(100)-(2×1), with one F on each dimer atom; site 5; (*Ge)(*Si)(*SiF)GeF; bond to *SiF (a dimer bond)", "note": "No path was found."}, {"member": "Si₀.₅Ge₀.₅(100)-(2×1), with one F on each dimer atom; site 6; (*GeF)(*Si)₂SiF; bond to *GeF (a dimer bond)", "note": "No saddle was found. Its own record lists a doubt. Its path was found by leading the etchant in along one line, and a free one may react elsewhere first.", "r²SCAN+rVV10": 0.0}, {"member": "amorphous SiO₂ with 4.1 OH per nm²; site 1; (*O)₃SiF; bond to *O (a back bond)", "note": "No path was found. It counts from a form of the surface 0.25 eV below the prepared one."}, {"member": "amorphous Si₃N₄ with 4.3 F and 4.3 NH per nm²; site 1; (*N)₃SiF; bond to *N (a back bond)", "note": "Its own record lists a doubt.", "r²SCAN+rVV10": 0.47, "HSE06-D3(BJ)": 0.51, "rev-vdW-DF2": 0.42, "RPBE": 0.36}, {"member": "α-cristobalite SiO₂(101) with 4.9 F per nm²; site 1; (*O)₃SiF; bond to *O (a back bond)", "note": "Its own record lists a doubt. Its saddle is very loose, or another motion's.", "r²SCAN+rVV10": 1.86, "CCSD(T) on a cluster": 2.05, "HSE06-D3(BJ)": 1.93, "rev-vdW-DF2": 1.7, "RPBE": 1.64, "ωB97M-V on a cluster": 1.91}], "agreement": {"margin": 0.03, "all methods but RPBE and ωB97M-V on a cluster and CCSD(T) on a cluster": {"on_each_member's_sign": {"agree": 3, "disagree": 0}, "on_each_pair's_order": {"agree": 3, "disagree": 0}}, "all methods": {"on_each_member's_sign": {"agree": 3, "disagree": 0}, "on_each_pair's_order": {"agree": 3, "disagree": 0}}, "HSE06-D3(BJ) against r²SCAN+rVV10": {"on_each_member's_sign": {"agree": 3, "disagree": 0}, "on_each_pair's_order": {"agree": 3, "disagree": 0}, "mean_difference": 0.103, "mean_absolute_difference_as_percent_of_the_mean_size": 9.5, "mean_absolute_difference_in_changes_between_members_as_percent_of_their_mean_size": 11.5}, "rev-vdW-DF2 against r²SCAN+rVV10": {"on_each_member's_sign": {"agree": 3, "disagree": 0}, "on_each_pair's_order": {"agree": 3, "disagree": 0}, "mean_difference": -0.103, "mean_absolute_difference_as_percent_of_the_mean_size": 9.5, "mean_absolute_difference_in_changes_between_members_as_percent_of_their_mean_size": 7.9}, "RPBE against r²SCAN+rVV10": {"on_each_member's_sign": {"agree": 3, "disagree": 0}, "on_each_pair's_order": {"agree": 3, "disagree": 0}, "mean_difference": -0.03, "mean_absolute_difference_as_percent_of_the_mean_size": 17.4, "mean_absolute_difference_in_changes_between_members_as_percent_of_their_mean_size": 33.1}, "ωB97M-V on a cluster against r²SCAN+rVV10": {"on_each_member's_sign": {"agree": 2, "disagree": 0}, "on_each_pair's_order": {"agree": 1, "disagree": 0}, "mean_difference": 0.16, "mean_absolute_difference_as_percent_of_the_mean_size": 11.4, "mean_absolute_difference_in_changes_between_members_as_percent_of_their_mean_size": 23.9}}}, {"quantity": "the saddle's energy from the gas, in eV", "methods_and_checks": [{"for": ["4H-SiC(000-1), with one F on each top C atom; site 1; (*Si)₃CF; bond to *Si (a back bond)", "Ge(100)-(2×1), with one F on each dimer atom; site 1; (*Ge)₂(*GeF)GeF; bond to *Ge (a back bond)", "Si(110), with one F on each top Si atom; site 1; (*Si)(*SiF)₂SiF; bond to *SiF (a chain bond)", "Si₀.₅Ge₀.₅(100)-(2×1), with one F on each dimer atom; site 5; (*Ge)(*Si)(*SiF)GeF; bond to *SiF (a dimer bond)", "amorphous SiO₂ with 4.1 OH per nm²; site 1; (*O)₃SiF; bond to *O (a back bond)", "amorphous Si₃N₄ with 4.3 F and 4.3 NH per nm²; site 1; (*N)₃SiF; bond to *N (a back bond)"], "about": "Plane-wave PAW DFT on slabs in VASP 6.6.1, with no zero-point terms. A learned potential proposed the structures, r²SCAN+rVV10 converged them, and any other method is a single point on those. For five abstractions of H from silanes and germane by H or Br atoms in the gas, whose measured activation energies are 0.03 to 0.22 eV, r²SCAN+rVV10 and HSE06-D3(BJ) gave no barrier, and CCSD(T) on r²SCAN+rVV10's paths was 67% too low, so all missed our mark. The highest step of one atom's removal didn't predict the measured activation energies of eight whole etches of Si and SiO₂, and missed our mark. Three of those, all by halogens or their atoms, had a stage for which no path to a stable product was found, and the other five were off by 0.8 eV on average (about 80%). These checks, and any counts of repeated searches, are from calculations in our DFT code, another code. The quickest 26 of 28 steps that were searched afresh in both codes had the same sort of outcome, though in one a search found only a part of the path. Their r²SCAN+rVV10 barriers and other energies differed by a mean 0.018 eV (under 2%), and by at most 0.05 eV but for two reaction energies (0.13 and 0.28 eV), whose searches probably found different products. The other 2 weren't compared. RPBE has no dispersion term, so can put a state that dispersion binds, as it does a large adsorbed molecule, far too high. The methods' agreement is therefore also counted without it."}, {"for": ["4H-SiC(0001), with one F on each top Si atom; site 1; (*C)₃SiF; bond to *C (a back bond)", "Ge(100)-(2×1), with one F on each dimer atom; site 1; (*Ge)₂(*GeF)GeF; bond to *GeF (a dimer bond)", "Ge(111), with one F on each top Ge atom; site 1; (*Ge)₃GeF; bond to *Ge (a back bond)", "Si(110), with one F on each top Si atom; site 1; (*Si)(*SiF)₂SiF; bond to *Si (a back bond)", "Si₀.₅Ge₀.₅(100)-(2×1), with one F on each dimer atom; site 2; (*Ge)(*GeF)(*Si)SiF; bond to *Ge (a back bond)", "Si₀.₅Ge₀.₅(100)-(2×1), with one F on each dimer atom; site 2; (*Ge)(*GeF)(*Si)SiF; bond to *Si (a back bond)", "Si₀.₅Ge₀.₅(100)-(2×1), with one F on each dimer atom; site 4; (*Ge)₂(*GeF)SiF; bond to *Ge (a back bond)", "Si₀.₅Ge₀.₅(100)-(2×1), with one F on each dimer atom; site 5; (*Ge)(*Si)(*SiF)GeF; bond to *Ge (a back bond)", "Si₀.₅Ge₀.₅(100)-(2×1), with one F on each dimer atom; site 5; (*Ge)(*Si)(*SiF)GeF; bond to *Si (a back bond)", "Si₀.₅Ge₀.₅(100)-(2×1), with one F on each dimer atom; site 6; (*GeF)(*Si)₂SiF; bond to *GeF (a dimer bond)", "α-cristobalite SiO₂(101) with 4.9 F per nm²; site 1; (*O)₃SiF; bond to *O (a back bond)"], "about": "Plane-wave PAW DFT on slabs in VASP 6.6.1, with no zero-point terms. A learned potential proposed the structures, r²SCAN+rVV10 converged them, and any other method is a single point on those. For five abstractions of H from silanes and germane by H or Br atoms in the gas, whose measured activation energies are 0.03 to 0.22 eV, r²SCAN+rVV10 and HSE06-D3(BJ) gave no barrier, and CCSD(T) on r²SCAN+rVV10's paths was 67% too low, so all missed our mark. The highest step of one atom's removal didn't predict the measured activation energies of eight whole etches of Si and SiO₂, and missed our mark. Three of those, all by halogens or their atoms, had a stage for which no path to a stable product was found, and the other five were off by 0.8 eV on average (about 80%). These checks, and any counts of repeated searches, are from calculations in our DFT code, another code. The quickest 26 of 28 steps that were searched afresh in both codes had the same sort of outcome, though in one a search found only a part of the path. Their r²SCAN+rVV10 barriers and other energies differed by a mean 0.018 eV (under 2%), and by at most 0.05 eV but for two reaction energies (0.13 and 0.28 eV), whose searches probably found different products. The other 2 weren't compared. RPBE has no dispersion term, so can put a state that dispersion binds, as it does a large adsorbed molecule, far too high. The methods' agreement is therefore also counted without it. A value “on a cluster” is a hybrid's on the slab, corrected to the named method on a cluster that is cut from it, and so isn't independent of that hybrid's."}], "members": [{"member": "4H-SiC(000-1), with one F on each top C atom; site 1; (*Si)₃CF; bond to *Si (a back bond)", "note": "No path was found."}, {"member": "4H-SiC(0001), with one F on each top Si atom; site 1; (*C)₃SiF; bond to *C (a back bond)", "note": "Its own record lists a doubt.", "r²SCAN+rVV10": 0.9, "HSE06-D3(BJ)": 1.11, "rev-vdW-DF2": 0.8, "RPBE": 1.18, "ωB97M-V on a cluster": 1.2}, {"member": "Ge(100)-(2×1), with one F on each dimer atom; site 1; (*Ge)₂(*GeF)GeF; bond to *Ge (a back bond)", "note": "A path with no barrier was found. Its path was found by leading the etchant in along one line, and a free one may react elsewhere first."}, {"member": "Ge(100)-(2×1), with one F on each dimer atom; site 1; (*Ge)₂(*GeF)GeF; bond to *GeF (a dimer bond)", "note": "A path with no barrier was found. Its path was found by leading the etchant in along one line, and a free one may react elsewhere first."}, {"member": "Ge(111), with one F on each top Ge atom; site 1; (*Ge)₃GeF; bond to *Ge (a back bond)", "note": "A path with no barrier was found. A search for the etchant's first reaction there has a record of its own. Its path was found by leading the etchant in along one line, and a free one may react elsewhere first."}, {"member": "Si(110), with one F on each top Si atom; site 1; (*Si)(*SiF)₂SiF; bond to *Si (a back bond)", "note": "A path with no barrier was found."}, {"member": "Si(110), with one F on each top Si atom; site 1; (*Si)(*SiF)₂SiF; bond to *SiF (a chain bond)", "note": "No path was found. A search for the etchant's first reaction there has a record of its own."}, {"member": "Si₀.₅Ge₀.₅(100)-(2×1), with one F on each dimer atom; site 2; (*Ge)(*GeF)(*Si)SiF; bond to *Ge (a back bond)", "note": "A path with no barrier was found. A search for the etchant's first reaction there has a record of its own. Its path was found by leading the etchant in along one line, and a free one may react elsewhere first."}, {"member": "Si₀.₅Ge₀.₅(100)-(2×1), with one F on each dimer atom; site 2; (*Ge)(*GeF)(*Si)SiF; bond to *Si (a back bond)", "note": "A path with no barrier was found. A search for the etchant's first reaction there has a record of its own. Its path was found by leading the etchant in along one line, and a free one may react elsewhere first."}, {"member": "Si₀.₅Ge₀.₅(100)-(2×1), with one F on each dimer atom; site 4; (*Ge)₂(*GeF)SiF; bond to *Ge (a back bond)", "note": "A path with no barrier was found."}, {"member": "Si₀.₅Ge₀.₅(100)-(2×1), with one F on each dimer atom; site 5; (*Ge)(*Si)(*SiF)GeF; bond to *Ge (a back bond)", "note": "A path with no barrier was found. A search for the etchant's first reaction there has a record of its own. Its path was found by leading the etchant in along one line, and a free one may react elsewhere first."}, {"member": "Si₀.₅Ge₀.₅(100)-(2×1), with one F on each dimer atom; site 5; (*Ge)(*Si)(*SiF)GeF; bond to *Si (a back bond)", "note": "A path with no barrier was found. A search for the etchant's first reaction there has a record of its own. Its path was found by leading the etchant in along one line, and a free one may react elsewhere first."}, {"member": "Si₀.₅Ge₀.₅(100)-(2×1), with one F on each dimer atom; site 5; (*Ge)(*Si)(*SiF)GeF; bond to *SiF (a dimer bond)", "note": "No path was found."}, {"member": "Si₀.₅Ge₀.₅(100)-(2×1), with one F on each dimer atom; site 6; (*GeF)(*Si)₂SiF; bond to *GeF (a dimer bond)", "note": "A path with no barrier was found. Its path was found by leading the etchant in along one line, and a free one may react elsewhere first."}, {"member": "amorphous SiO₂ with 4.1 OH per nm²; site 1; (*O)₃SiF; bond to *O (a back bond)", "note": "No path was found. It counts from a form of the surface 0.25 eV below the prepared one."}, {"member": "amorphous Si₃N₄ with 4.3 F and 4.3 NH per nm²; site 1; (*N)₃SiF; bond to *N (a back bond)", "note": "Its own record lists a doubt.", "r²SCAN+rVV10": 0.3, "HSE06-D3(BJ)": 0.51, "rev-vdW-DF2": 0.14, "RPBE": 0.35}, {"member": "α-cristobalite SiO₂(101) with 4.9 F per nm²; site 1; (*O)₃SiF; bond to *O (a back bond)", "note": "Its own record lists a doubt. Its saddle is very loose, or another motion's.", "r²SCAN+rVV10": 1.78, "CCSD(T) on a cluster": 2.03, "HSE06-D3(BJ)": 1.89, "rev-vdW-DF2": 1.63, "RPBE": 1.64, "ωB97M-V on a cluster": 1.91}], "agreement": {"margin": 0.03, "all methods but RPBE and ωB97M-V on a cluster and CCSD(T) on a cluster": {"on_each_member's_sign": {"agree": 3, "disagree": 0}, "on_each_pair's_order": {"agree": 3, "disagree": 0}}, "all methods": {"on_each_member's_sign": {"agree": 3, "disagree": 0}, "on_each_pair's_order": {"agree": 3, "disagree": 0}}, "HSE06-D3(BJ) against r²SCAN+rVV10": {"on_each_member's_sign": {"agree": 3, "disagree": 0}, "on_each_pair's_order": {"agree": 3, "disagree": 0}, "mean_difference": 0.177, "mean_absolute_difference_as_percent_of_the_mean_size": 17.8, "mean_absolute_difference_in_changes_between_members_as_percent_of_their_mean_size": 6.8}, "rev-vdW-DF2 against r²SCAN+rVV10": {"on_each_member's_sign": {"agree": 3, "disagree": 0}, "on_each_pair's_order": {"agree": 3, "disagree": 0}, "mean_difference": -0.137, "mean_absolute_difference_as_percent_of_the_mean_size": 13.8, "mean_absolute_difference_in_changes_between_members_as_percent_of_their_mean_size": 4.1}, "RPBE against r²SCAN+rVV10": {"on_each_member's_sign": {"agree": 3, "disagree": 0}, "on_each_pair's_order": {"agree": 3, "disagree": 0}, "mean_difference": 0.0633, "mean_absolute_difference_as_percent_of_the_mean_size": 15.8, "mean_absolute_difference_in_changes_between_members_as_percent_of_their_mean_size": 28.4}, "ωB97M-V on a cluster against r²SCAN+rVV10": {"on_each_member's_sign": {"agree": 2, "disagree": 0}, "on_each_pair's_order": {"agree": 1, "disagree": 0}, "mean_difference": 0.215, "mean_absolute_difference_as_percent_of_the_mean_size": 16.0, "mean_absolute_difference_in_changes_between_members_as_percent_of_their_mean_size": 19.3}}}, {"quantity": "the adsorption energy, in eV", "methods_and_checks": [{"for": ["4H-SiC(000-1), with one F on each top C atom; site 1; (*Si)₃CF; bond to *Si (a back bond)", "amorphous SiO₂ with 4.1 OH per nm²; site 1; (*O)₃SiF; bond to *O (a back bond)", "amorphous Si₃N₄ with 4.3 F and 4.3 NH per nm²; site 1; (*N)₃SiF; bond to *N (a back bond)"], "about": "Plane-wave PAW DFT on slabs in VASP 6.6.1, with no zero-point terms. A learned potential proposed the structures, r²SCAN+rVV10 converged them, and any other method is a single point on those. For five abstractions of H from silanes and germane by H or Br atoms in the gas, whose measured activation energies are 0.03 to 0.22 eV, r²SCAN+rVV10 and HSE06-D3(BJ) gave no barrier, and CCSD(T) on r²SCAN+rVV10's paths was 67% too low, so all missed our mark. The highest step of one atom's removal didn't predict the measured activation energies of eight whole etches of Si and SiO₂, and missed our mark. Three of those, all by halogens or their atoms, had a stage for which no path to a stable product was found, and the other five were off by 0.8 eV on average (about 80%). These checks, and any counts of repeated searches, are from calculations in our DFT code, another code. The quickest 26 of 28 steps that were searched afresh in both codes had the same sort of outcome, though in one a search found only a part of the path. Their r²SCAN+rVV10 barriers and other energies differed by a mean 0.018 eV (under 2%), and by at most 0.05 eV but for two reaction energies (0.13 and 0.28 eV), whose searches probably found different products. The other 2 weren't compared. RPBE has no dispersion term, so can put a state that dispersion binds, as it does a large adsorbed molecule, far too high. The methods' agreement is therefore also counted without it."}, {"for": ["4H-SiC(0001), with one F on each top Si atom; site 1; (*C)₃SiF; bond to *C (a back bond)", "α-cristobalite SiO₂(101) with 4.9 F per nm²; site 1; (*O)₃SiF; bond to *O (a back bond)"], "about": "Plane-wave PAW DFT on slabs in VASP 6.6.1, with no zero-point terms. A learned potential proposed the structures, r²SCAN+rVV10 converged them, and any other method is a single point on those. For five abstractions of H from silanes and germane by H or Br atoms in the gas, whose measured activation energies are 0.03 to 0.22 eV, r²SCAN+rVV10 and HSE06-D3(BJ) gave no barrier, and CCSD(T) on r²SCAN+rVV10's paths was 67% too low, so all missed our mark. The highest step of one atom's removal didn't predict the measured activation energies of eight whole etches of Si and SiO₂, and missed our mark. Three of those, all by halogens or their atoms, had a stage for which no path to a stable product was found, and the other five were off by 0.8 eV on average (about 80%). These checks, and any counts of repeated searches, are from calculations in our DFT code, another code. The quickest 26 of 28 steps that were searched afresh in both codes had the same sort of outcome, though in one a search found only a part of the path. Their r²SCAN+rVV10 barriers and other energies differed by a mean 0.018 eV (under 2%), and by at most 0.05 eV but for two reaction energies (0.13 and 0.28 eV), whose searches probably found different products. The other 2 weren't compared. RPBE has no dispersion term, so can put a state that dispersion binds, as it does a large adsorbed molecule, far too high. The methods' agreement is therefore also counted without it. A value “on a cluster” is a hybrid's on the slab, corrected to the named method on a cluster that is cut from it, and so isn't independent of that hybrid's."}], "members": [{"member": "4H-SiC(000-1), with one F on each top C atom; site 1; (*Si)₃CF; bond to *Si (a back bond)", "note": "Its own record lists a doubt.", "r²SCAN+rVV10": -0.04, "HSE06-D3(BJ)": -0.03, "rev-vdW-DF2": -0.04, "RPBE": 0.03}, {"member": "4H-SiC(0001), with one F on each top Si atom; site 1; (*C)₃SiF; bond to *C (a back bond)", "note": "Its own record lists a doubt.", "r²SCAN+rVV10": -0.04, "HSE06-D3(BJ)": -0.03, "rev-vdW-DF2": -0.04, "RPBE": 0.03, "ωB97M-V on a cluster": -0.01}, {"member": "amorphous SiO₂ with 4.1 OH per nm²; site 1; (*O)₃SiF; bond to *O (a back bond)", "note": "Its own record lists a doubt. It counts from a form of the surface 0.25 eV below the prepared one.", "r²SCAN+rVV10": -0.12, "HSE06-D3(BJ)": -0.04, "rev-vdW-DF2": -0.1, "RPBE": 0.17}, {"member": "amorphous Si₃N₄ with 4.3 F and 4.3 NH per nm²; site 1; (*N)₃SiF; bond to *N (a back bond)", "note": "Its own record lists a doubt.", "r²SCAN+rVV10": -0.17, "HSE06-D3(BJ)": 0.03, "rev-vdW-DF2": -0.27, "RPBE": -0.01}, {"member": "α-cristobalite SiO₂(101) with 4.9 F per nm²; site 1; (*O)₃SiF; bond to *O (a back bond)", "note": "Its own record lists a doubt.", "r²SCAN+rVV10": -0.08, "CCSD(T) on a cluster": -0.03, "HSE06-D3(BJ)": -0.04, "rev-vdW-DF2": -0.07, "RPBE": 0.08, "ωB97M-V on a cluster": 0.0}], "agreement": {"margin": 0.03, "all methods but RPBE and ωB97M-V on a cluster and CCSD(T) on a cluster": {"on_each_member's_sign": {"agree": 2, "disagree": 0, "too_close_to_tell": 3}, "on_each_pair's_order": {"agree": 0, "disagree": 4, "too_close_to_tell": 6}}, "all methods": {"on_each_member's_sign": {"agree": 0, "disagree": 2, "too_close_to_tell": 3}, "on_each_pair's_order": {"agree": 0, "disagree": 9, "too_close_to_tell": 1}}, "HSE06-D3(BJ) against r²SCAN+rVV10": {"on_each_member's_sign": {"agree": 2, "disagree": 0, "too_close_to_tell": 3}, "on_each_pair's_order": {"agree": 0, "disagree": 4, "too_close_to_tell": 6}, "mean_difference": 0.068, "mean_absolute_difference_as_percent_of_the_mean_size": 75.6, "mean_absolute_difference_in_changes_between_members_as_percent_of_their_mean_size": 132.4}, "rev-vdW-DF2 against r²SCAN+rVV10": {"on_each_member's_sign": {"agree": 5, "disagree": 0}, "on_each_pair's_order": {"agree": 6, "disagree": 0, "too_close_to_tell": 4}, "mean_difference": -0.014, "mean_absolute_difference_as_percent_of_the_mean_size": 28.9, "mean_absolute_difference_in_changes_between_members_as_percent_of_their_mean_size": 73.5}, "RPBE against r²SCAN+rVV10": {"on_each_member's_sign": {"agree": 0, "disagree": 2, "too_close_to_tell": 3}, "on_each_pair's_order": {"agree": 4, "disagree": 5, "too_close_to_tell": 1}, "mean_difference": 0.15, "mean_absolute_difference_as_percent_of_the_mean_size": 166.7, "mean_absolute_difference_in_changes_between_members_as_percent_of_their_mean_size": 155.9}, "ωB97M-V on a cluster against r²SCAN+rVV10": {"on_each_member's_sign": {"agree": 0, "disagree": 0, "too_close_to_tell": 2}, "on_each_pair's_order": {"agree": 0, "disagree": 0, "too_close_to_tell": 1}, "mean_difference": 0.055, "mean_absolute_difference_as_percent_of_the_mean_size": 91.7, "mean_absolute_difference_in_changes_between_members_as_percent_of_their_mean_size": 125.0}}}, {"quantity": "the reaction energy, in eV", "methods_and_checks": [{"for": ["4H-SiC(000-1), with one F on each top C atom; site 1; (*Si)₃CF; bond to *Si (a back bond)", "Ge(100)-(2×1), with one F on each dimer atom; site 1; (*Ge)₂(*GeF)GeF; bond to *Ge (a back bond)", "Si(110), with one F on each top Si atom; site 1; (*Si)(*SiF)₂SiF; bond to *SiF (a chain bond)", "Si₀.₅Ge₀.₅(100)-(2×1), with one F on each dimer atom; site 5; (*Ge)(*Si)(*SiF)GeF; bond to *SiF (a dimer bond)", "amorphous SiO₂ with 4.1 OH per nm²; site 1; (*O)₃SiF; bond to *O (a back bond)", "amorphous Si₃N₄ with 4.3 F and 4.3 NH per nm²; site 1; (*N)₃SiF; bond to *N (a back bond)"], "about": "Plane-wave PAW DFT on slabs in VASP 6.6.1, with no zero-point terms. A learned potential proposed the structures, r²SCAN+rVV10 converged them, and any other method is a single point on those. For five abstractions of H from silanes and germane by H or Br atoms in the gas, whose measured activation energies are 0.03 to 0.22 eV, r²SCAN+rVV10 and HSE06-D3(BJ) gave no barrier, and CCSD(T) on r²SCAN+rVV10's paths was 67% too low, so all missed our mark. The highest step of one atom's removal didn't predict the measured activation energies of eight whole etches of Si and SiO₂, and missed our mark. Three of those, all by halogens or their atoms, had a stage for which no path to a stable product was found, and the other five were off by 0.8 eV on average (about 80%). These checks, and any counts of repeated searches, are from calculations in our DFT code, another code. The quickest 26 of 28 steps that were searched afresh in both codes had the same sort of outcome, though in one a search found only a part of the path. Their r²SCAN+rVV10 barriers and other energies differed by a mean 0.018 eV (under 2%), and by at most 0.05 eV but for two reaction energies (0.13 and 0.28 eV), whose searches probably found different products. The other 2 weren't compared. RPBE has no dispersion term, so can put a state that dispersion binds, as it does a large adsorbed molecule, far too high. The methods' agreement is therefore also counted without it."}, {"for": ["4H-SiC(0001), with one F on each top Si atom; site 1; (*C)₃SiF; bond to *C (a back bond)", "Ge(100)-(2×1), with one F on each dimer atom; site 1; (*Ge)₂(*GeF)GeF; bond to *GeF (a dimer bond)", "Ge(111), with one F on each top Ge atom; site 1; (*Ge)₃GeF; bond to *Ge (a back bond)", "Si(110), with one F on each top Si atom; site 1; (*Si)(*SiF)₂SiF; bond to *Si (a back bond)", "Si₀.₅Ge₀.₅(100)-(2×1), with one F on each dimer atom; site 2; (*Ge)(*GeF)(*Si)SiF; bond to *Ge (a back bond)", "Si₀.₅Ge₀.₅(100)-(2×1), with one F on each dimer atom; site 2; (*Ge)(*GeF)(*Si)SiF; bond to *Si (a back bond)", "Si₀.₅Ge₀.₅(100)-(2×1), with one F on each dimer atom; site 4; (*Ge)₂(*GeF)SiF; bond to *Ge (a back bond)", "Si₀.₅Ge₀.₅(100)-(2×1), with one F on each dimer atom; site 5; (*Ge)(*Si)(*SiF)GeF; bond to *Ge (a back bond)", "Si₀.₅Ge₀.₅(100)-(2×1), with one F on each dimer atom; site 5; (*Ge)(*Si)(*SiF)GeF; bond to *Si (a back bond)", "Si₀.₅Ge₀.₅(100)-(2×1), with one F on each dimer atom; site 6; (*GeF)(*Si)₂SiF; bond to *GeF (a dimer bond)", "α-cristobalite SiO₂(101) with 4.9 F per nm²; site 1; (*O)₃SiF; bond to *O (a back bond)"], "about": "Plane-wave PAW DFT on slabs in VASP 6.6.1, with no zero-point terms. A learned potential proposed the structures, r²SCAN+rVV10 converged them, and any other method is a single point on those. For five abstractions of H from silanes and germane by H or Br atoms in the gas, whose measured activation energies are 0.03 to 0.22 eV, r²SCAN+rVV10 and HSE06-D3(BJ) gave no barrier, and CCSD(T) on r²SCAN+rVV10's paths was 67% too low, so all missed our mark. The highest step of one atom's removal didn't predict the measured activation energies of eight whole etches of Si and SiO₂, and missed our mark. Three of those, all by halogens or their atoms, had a stage for which no path to a stable product was found, and the other five were off by 0.8 eV on average (about 80%). These checks, and any counts of repeated searches, are from calculations in our DFT code, another code. The quickest 26 of 28 steps that were searched afresh in both codes had the same sort of outcome, though in one a search found only a part of the path. Their r²SCAN+rVV10 barriers and other energies differed by a mean 0.018 eV (under 2%), and by at most 0.05 eV but for two reaction energies (0.13 and 0.28 eV), whose searches probably found different products. The other 2 weren't compared. RPBE has no dispersion term, so can put a state that dispersion binds, as it does a large adsorbed molecule, far too high. The methods' agreement is therefore also counted without it. A value “on a cluster” is a hybrid's on the slab, corrected to the named method on a cluster that is cut from it, and so isn't independent of that hybrid's."}], "members": [{"member": "4H-SiC(000-1), with one F on each top C atom; site 1; (*Si)₃CF; bond to *Si (a back bond)", "note": "Its own record lists a doubt. It's to the lowest product found. The first search's product gives -0.07 eV in r²SCAN+rVV10.", "r²SCAN+rVV10": -0.45, "HSE06-D3(BJ)": -0.27, "rev-vdW-DF2": -0.53, "RPBE": -0.14}, {"member": "4H-SiC(0001), with one F on each top Si atom; site 1; (*C)₃SiF; bond to *C (a back bond)", "note": "Its own record lists a doubt.", "r²SCAN+rVV10": 0.79, "HSE06-D3(BJ)": 0.98, "rev-vdW-DF2": 0.77, "RPBE": 1.16, "ωB97M-V on a cluster": 0.98}, {"member": "Ge(100)-(2×1), with one F on each dimer atom; site 1; (*Ge)₂(*GeF)GeF; bond to *Ge (a back bond)", "note": "Its own record lists a doubt.", "r²SCAN+rVV10": -1.34, "HSE06-D3(BJ)": -1.14, "rev-vdW-DF2": -1.48, "RPBE": -1.17}, {"member": "Ge(100)-(2×1), with one F on each dimer atom; site 1; (*Ge)₂(*GeF)GeF; bond to *GeF (a dimer bond)", "note": "Its own record lists a doubt.", "r²SCAN+rVV10": -1.97, "HSE06-D3(BJ)": -1.81, "rev-vdW-DF2": -2.05, "RPBE": -1.57, "ωB97M-V on a cluster": -2.0}, {"member": "Ge(111), with one F on each top Ge atom; site 1; (*Ge)₃GeF; bond to *Ge (a back bond)", "note": "Its own record lists a doubt. A search for the etchant's first reaction there has a record of its own.", "r²SCAN+rVV10": -1.08, "HSE06-D3(BJ)": -0.9, "rev-vdW-DF2": -1.26, "RPBE": -0.97, "ωB97M-V on a cluster": -1.03}, {"member": "Si(110), with one F on each top Si atom; site 1; (*Si)(*SiF)₂SiF; bond to *Si (a back bond)", "note": "Its own record lists a doubt.", "r²SCAN+rVV10": -0.99, "CCSD(T) on a cluster": -0.9, "HSE06-D3(BJ)": -0.85, "rev-vdW-DF2": -1.05, "RPBE": -0.81, "ωB97M-V on a cluster": -0.93}, {"member": "Si(110), with one F on each top Si atom; site 1; (*Si)(*SiF)₂SiF; bond to *SiF (a chain bond)", "note": "Its own record lists a doubt. A search for the etchant's first reaction there has a record of its own. It ends as Si49–H85–Si58, with the radical bridging the two atoms whose bond has parted.", "r²SCAN+rVV10": -0.44, "HSE06-D3(BJ)": -0.25, "rev-vdW-DF2": -0.54, "RPBE": -0.22}, {"member": "Si₀.₅Ge₀.₅(100)-(2×1), with one F on each dimer atom; site 2; (*Ge)(*GeF)(*Si)SiF; bond to *Ge (a back bond)", "note": "Its own record lists a doubt. A search for the etchant's first reaction there has a record of its own.", "r²SCAN+rVV10": -1.29, "HSE06-D3(BJ)": -1.13, "rev-vdW-DF2": -1.38, "RPBE": -1.1, "ωB97M-V on a cluster": -1.25}, {"member": "Si₀.₅Ge₀.₅(100)-(2×1), with one F on each dimer atom; site 2; (*Ge)(*GeF)(*Si)SiF; bond to *Si (a back bond)", "note": "Its own record lists a doubt. A search for the etchant's first reaction there has a record of its own. It's to the lowest product found. The path's own is -1.16 eV in r²SCAN+rVV10.", "r²SCAN+rVV10": -1.22, "HSE06-D3(BJ)": -1.1, "rev-vdW-DF2": -1.33, "RPBE": -1.08}, {"member": "Si₀.₅Ge₀.₅(100)-(2×1), with one F on each dimer atom; site 4; (*Ge)₂(*GeF)SiF; bond to *Ge (a back bond)", "note": "Its own record lists a doubt. It's to the lowest product found. The path's own is -1.34 eV in r²SCAN+rVV10.", "r²SCAN+rVV10": -1.4, "HSE06-D3(BJ)": -1.25, "rev-vdW-DF2": -1.54, "RPBE": -1.32}, {"member": "Si₀.₅Ge₀.₅(100)-(2×1), with one F on each dimer atom; site 5; (*Ge)(*Si)(*SiF)GeF; bond to *Ge (a back bond)", "note": "Its own record lists a doubt. A search for the etchant's first reaction there has a record of its own. It's to the lowest product found. The path's own is -1.11 eV in r²SCAN+rVV10.", "r²SCAN+rVV10": -1.25, "HSE06-D3(BJ)": -1.05, "rev-vdW-DF2": -1.36, "RPBE": -1.03}, {"member": "Si₀.₅Ge₀.₅(100)-(2×1), with one F on each dimer atom; site 5; (*Ge)(*Si)(*SiF)GeF; bond to *Si (a back bond)", "note": "Its own record lists a doubt. A search for the etchant's first reaction there has a record of its own. It's to the lowest product found. The path's own is -1.05 eV in r²SCAN+rVV10.", "r²SCAN+rVV10": -1.19, "HSE06-D3(BJ)": -1.02, "rev-vdW-DF2": -1.32, "RPBE": -1.0}, {"member": "Si₀.₅Ge₀.₅(100)-(2×1), with one F on each dimer atom; site 5; (*Ge)(*Si)(*SiF)GeF; bond to *SiF (a dimer bond)", "note": "Its own record lists a doubt. It's to the lowest product found.", "r²SCAN+rVV10": -1.48, "HSE06-D3(BJ)": -1.37, "rev-vdW-DF2": -1.5, "RPBE": -1.11}, {"member": "Si₀.₅Ge₀.₅(100)-(2×1), with one F on each dimer atom; site 6; (*GeF)(*Si)₂SiF; bond to *GeF (a dimer bond)", "note": "Its own record lists a doubt.", "r²SCAN+rVV10": -1.92, "HSE06-D3(BJ)": -1.76, "rev-vdW-DF2": -2.01, "RPBE": -1.57, "ωB97M-V on a cluster": -1.92}, {"member": "amorphous SiO₂ with 4.1 OH per nm²; site 1; (*O)₃SiF; bond to *O (a back bond)", "note": "Its own record lists a doubt. It counts from a form of the surface 0.25 eV below the prepared one. It's to the lowest product found. The first search's product gives +1.16 eV in r²SCAN+rVV10.", "r²SCAN+rVV10": 0.79, "HSE06-D3(BJ)": 0.81, "rev-vdW-DF2": 0.59, "RPBE": 0.39}, {"member": "amorphous Si₃N₄ with 4.3 F and 4.3 NH per nm²; site 1; (*N)₃SiF; bond to *N (a back bond)", "note": "Its own record lists a doubt.", "r²SCAN+rVV10": -0.61, "HSE06-D3(BJ)": -0.4, "rev-vdW-DF2": -0.67, "RPBE": -0.63}, {"member": "α-cristobalite SiO₂(101) with 4.9 F per nm²; site 1; (*O)₃SiF; bond to *O (a back bond)", "note": "Its own record lists a doubt.", "r²SCAN+rVV10": 1.72, "CCSD(T) on a cluster": 2.01, "HSE06-D3(BJ)": 1.88, "rev-vdW-DF2": 1.57, "RPBE": 1.61, "ωB97M-V on a cluster": 1.9}], "agreement": {"margin": 0.03, "all methods but RPBE and ωB97M-V on a cluster and CCSD(T) on a cluster": {"on_each_member's_sign": {"agree": 17, "disagree": 0}, "on_each_pair's_order": {"agree": 126, "disagree": 1, "too_close_to_tell": 9}}, "all methods": {"on_each_member's_sign": {"agree": 17, "disagree": 0}, "on_each_pair's_order": {"agree": 122, "disagree": 2, "too_close_to_tell": 12}}, "HSE06-D3(BJ) against r²SCAN+rVV10": {"on_each_member's_sign": {"agree": 17, "disagree": 0}, "on_each_pair's_order": {"agree": 129, "disagree": 0, "too_close_to_tell": 7}, "mean_difference": 0.159, "mean_absolute_difference_as_percent_of_the_mean_size": 13.5, "mean_absolute_difference_in_changes_between_members_as_percent_of_their_mean_size": 4.3}, "rev-vdW-DF2 against r²SCAN+rVV10": {"on_each_member's_sign": {"agree": 17, "disagree": 0}, "on_each_pair's_order": {"agree": 129, "disagree": 1, "too_close_to_tell": 6}, "mean_difference": -0.104, "mean_absolute_difference_as_percent_of_the_mean_size": 8.8, "mean_absolute_difference_in_changes_between_members_as_percent_of_their_mean_size": 5.4}, "RPBE against r²SCAN+rVV10": {"on_each_member's_sign": {"agree": 17, "disagree": 0}, "on_each_pair's_order": {"agree": 124, "disagree": 2, "too_close_to_tell": 10}, "mean_difference": 0.163, "mean_absolute_difference_as_percent_of_the_mean_size": 19.2, "mean_absolute_difference_in_changes_between_members_as_percent_of_their_mean_size": 20.0}, "ωB97M-V on a cluster against r²SCAN+rVV10": {"on_each_member's_sign": {"agree": 7, "disagree": 0}, "on_each_pair's_order": {"agree": 21, "disagree": 0}, "mean_difference": 0.07, "mean_absolute_difference_as_percent_of_the_mean_size": 5.6, "mean_absolute_difference_in_changes_between_members_as_percent_of_their_mean_size": 6.2}, "CCSD(T) on a cluster against r²SCAN+rVV10": {"on_each_member's_sign": {"agree": 2, "disagree": 0}, "on_each_pair's_order": {"agree": 1, "disagree": 0}, "mean_difference": 0.19, "mean_absolute_difference_as_percent_of_the_mean_size": 14.0, "mean_absolute_difference_in_changes_between_members_as_percent_of_their_mean_size": 7.4}}}]}